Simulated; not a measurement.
{"formula": "VMoAs2", "space_group": "Pmc2_1", "property": "orbital make-up of the electronic states", "method": {"name": "r²SCAN, with Löwdin's projections of the states", "program": "our DFT code", "known_error": "In our tests on 61 crystals, our DFT code and VASP agreed within 0.05 eV on a centre and 1 point on a share nine times in ten, but another choice of orbitals often changes a share by 10 to 60% of itself, and typically moves a centre by 0.1 eV, or by 0.3 for an early metal's d and 0.7 for a metal's p."}, "notes": ["Our DFT code projects the states on free atoms' orbitals, made orthogonal by Löwdin's method, and our own script averages over energy, so counts and shares are approximate.", "A shell's centre is the mean energy of the middle 80% of its filled states, over all its element's atoms, and its marks are the means around their 10% and 90% points. Its count includes its share of the bonds, so a formally empty shell has one too.", "Energies are from the Fermi level, and states are counted down to −17 eV. A shell may have gaps between its marks, so its centre is a mean and needn't be a level. Weight in a distant band can pull a mark far out, and the centre too.", "Densities of states are of both spins, and are converged to about 5%, except beside narrow peaks and in dips. Those at the Fermi level are averaged over about 0.1 eV, so beside a steep edge they take in its tail.", "The rest of the states lies in shells that aren't named, such as most elements' outer s, or in no orbital, as between the atoms. Most metals' empty p shells aren't projected on, so their neighbours' counts and shares take in part of that weight.", "The remaining notes are on the crystal's structure and ground state.", "r²SCAN can give a metal moments that are too large, or that the real one lacks, and can choose the wrong order."], "values": {"filled_shells": {"V 3d": {"electrons_per_atom": 3.9, "centre_eV": -2.03, "lower_mark_eV": -5.1, "upper_mark_eV": -0.5}, "Mo 4d": {"electrons_per_atom": 5.4, "centre_eV": -2.71, "lower_mark_eV": -6.8, "upper_mark_eV": -0.5}, "As 4s": {"electrons_per_atom": 1.6, "centre_eV": -11.8, "lower_mark_eV": -13.2, "upper_mark_eV": -8.6}, "As 4p": {"electrons_per_atom": 3.6, "centre_eV": -4.04, "lower_mark_eV": -6.2, "upper_mark_eV": -2.0}}, "states_at_the_fermi_level_per_eV_per_atom": 0.37, "mean_states_per_eV_per_atom_in_ranges_from_the_fermi_level": {"−1.5 to 0 eV": 0.64, "−0.3 to 0 eV": 0.5, "0 to 0.3 eV": 0.47, "0 to 1.5 eV": 0.73}, "shares_at_the_fermi_level_percent": {"Mo 4d": 46, "V 3d": 39, "As 4p": 11, "As 4s": 1, "the rest": 3}, "states_at_the_fermi_level_per_eV_per_atom_of_its_element": {"V 3d": 0.57, "Mo 4d": 0.68, "As 4s": 0.008, "As 4p": 0.078}}, "structure": {"cell": {"a": 3.389, "b": 6.376, "c": 5.915}, "sites": [["V", "2a", 0, 0.0602, 0], ["Mo", "2b", 0.5, 0.4389, 0.0154], ["As", "2a", 0, 0.3171, 0.3104], ["As", "2b", 0.5, 0.1766, 0.7022]], "relaxed_in": "r²SCAN", "starting_structure": "a calculated one from the Materials Project"}, "ground_state": {"method": "r²SCAN", "program": "our DFT code", "energy_above_hull_meV_per_atom": 36, "magnetic_order": "antiferromagnetic"}, "notes_on_the_results": {"notes": ["Within 1.5 eV of the Fermi level the density of states, per eV and atom and averaged over about 0.1 eV, is highest (1.03) at +0.80 eV. It stays above half of that from +0.43 to +1.33 eV. Within 1.5 eV of the Fermi level it is lowest (0.37) at the Fermi level."]}, "run_times": {"this_property": ["Our DFT code, r²SCAN single point with density of states (16 atoms, 6×6×6 k-mesh, 1,210-point k-mesh for the density of states, spin-polarised): 4.7 min on 16 vCPUs (AMD EPYC)."]}}